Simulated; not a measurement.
{"formula": "NaLiAg2Cl4", "space_group": "Pmn2_1", "property": "electric field gradients and quadrupole couplings", "method": {"name": "r²SCAN+rVV10", "program": "dft", "known_error": "In our tests on 74 crystals, 83 quadrupole couplings of various elements lay typically 10% from the measured ones, and within 25% four times in five, though small ones can be far off."}, "notes": ["The gradients are for atoms at rest. Vzz is the tensor's principal value of largest size. A coupling is the size of eQVzz/h, for the isotope's tabulated quadrupole moment Q (Stone, IAEA, INDC(NDS)-0833, 2021). A site's number counts its element's sites in the structure's order.", "The remaining notes are on the crystal's structure and ground state.", "r²SCAN+rVV10 puts Cu's and Ag's filled d levels too high, so such a compound's gap is typically 1 to 2 eV too narrow, and can close."], "caution": "The crystal's structure or ground state is in some doubt; see the notes after the results.", "structure": {"cell": {"a": 10.818, "b": 5.473, "c": 5.473}, "sites": [["Na", "2a", 0, 0.2509, 0], ["Li", "2a", 0, 0.7567, 0.4945], ["Ag", "4b", 0.25, 0.2499, 0.5005], ["Cl", "2a", 0, 0.2475, 0.5003], ["Cl", "2a", 0, 0.7506, 0.003], ["Cl", "4b", 0.2346, 0.7496, 0.5009]], "relaxed_in": "r²SCAN+rVV10", "starting_structure": "a calculated one from the Alexandria database"}, "values": {"sites": {"Na": {"Vzz_1e21_V_per_m2": 0.53, "asymmetry": 0.0, "isotope": "23Na", "quadrupole_coupling_size_MHz": 1.33, "highest_NQR_line_MHz": 0.663}, "Li": {"Vzz_1e21_V_per_m2": -0.063, "asymmetry": 0.02, "isotope": "7Li", "quadrupole_coupling_size_MHz": 0.061, "highest_NQR_line_MHz": 0.031}, "Ag": {"Vzz_1e21_V_per_m2": -0.97, "asymmetry": 0.0}, "Cl1": {"Vzz_1e21_V_per_m2": 4.57, "asymmetry": 0.35, "Vzz_axis": "along a (towards a neighbouring Ag)", "isotope": "35Cl", "quadrupole_coupling_size_MHz": 9.03, "highest_NQR_line_MHz": 4.61}, "Cl2": {"Vzz_1e21_V_per_m2": 4.57, "asymmetry": 0.35, "Vzz_axis": "along a (towards a neighbouring Ag)", "isotope": "35Cl", "quadrupole_coupling_size_MHz": 9.03, "highest_NQR_line_MHz": 4.6}, "Cl3": {"Vzz_1e21_V_per_m2": -3.47, "asymmetry": 0.0, "Vzz_axis": "along a (towards a neighbouring Li)", "isotope": "35Cl", "quadrupole_coupling_size_MHz": 6.85, "highest_NQR_line_MHz": 3.43}}}, "ground_state": {"method": "r²SCAN+rVV10", "program": "dft", "energy_above_hull_meV_per_atom": 20, "magnetic_order": "none"}, "notes_on_the_results": {"notes": ["By Löwdin's projections, Cl1's p orbital along the axis of Vzz holds 1.86 electrons, and the two across it 1.93 each on average; Cl2's p orbital along the axis of Vzz holds 1.86 electrons, and the two across it 1.93 each on average; Cl3's p orbital along the axis of Vzz holds 1.92 electrons, and the two across it 1.87 each on average. These counts move charge from anions to cations, so they compare only between sites with like neighbours, and to about 0.03 electron. In our tests an imbalance of under 0.2 electron followed the gradient poorly.", "The remaining notes are on the crystal's structure and ground state.", "The crystal's relaxation moved far from the starting structure.", "The crystal's structure is within 0.1 Å of space group I4/mmm."]}, "run_times": {"this_property": ["r²SCAN+rVV10 single point with electric field gradients (16 atoms, 144 k-points): 15 s on 16 vCPUs (AMD EPYC).", "r²SCAN+rVV10 single point (16 atoms, 144 k-points): 21 s on 16 vCPUs (Intel Xeon).", "Together these used 9.6 vCPU-minutes."]}}